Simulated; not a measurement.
{"series": "A molecule parts over two of the surface's atoms (the etchant: HX; the proton's relay: none; the surface: bare zinc-blende ZnS(110); the earlier steps: 1 × HX on one S; the atoms to which its halves are drawn: Zn and SH)", "what_changes": "the halogen X", "about": "These values are gathered from the members' own records, and the series may have further members that aren't given here. A pair of members is compared in the methods that have both. The methods disagree on it if two put it in opposite orders, each by more than any stated margin, and it's otherwise too close to tell if one is within that margin. Signs are counted likewise. A percentage is null where the mean size is within the margin. Agreement between methods doesn't show that they're right.", "quantities": [{"quantity": "the barrier from the lowest earlier minimum on the surface to the saddle, in eV", "methods_and_checks": ["Plane-wave PAW DFT on slabs in the DFT code, with no zero-point terms. A learned potential proposed the structures, r²SCAN+rVV10 converged them, and any other method is a single point on those. This sort of step hasn't been checked against measurements. Where 17 saddles from the same search were set against experiments, mostly for small molecules on silicon and metals, r²SCAN+rVV10's energy from the gas was off by 0.38 eV on average (70% of their mean size), and too low in 16. RPBE has no dispersion term, so can put a state that dispersion binds, as it does a large adsorbed molecule, far too high. The methods' agreement is therefore also counted without it."], "members": [{"member": "Cl", "note": "Its own record lists a doubt.", "r²SCAN+rVV10": 1.25, "HSE06-D3(BJ)": 1.23, "rev-vdW-DF2": 1.12, "RPBE": 1.16, "ωB97M-V": 1.19}, {"member": "Br", "note": "Its own record lists a doubt. Its saddle is very loose, or another motion's. It counts from an adsorbed form off the path, and 0.88 eV of it in r²SCAN+rVV10 is only the rise from there to the path's start.", "r²SCAN+rVV10": 1.38, "HSE06-D3(BJ)": 1.37, "rev-vdW-DF2": 1.27, "RPBE": 1.08, "ωB97M-V": 1.15}], "agreement": {"margin": 0.03, "all methods but RPBE": {"on_each_member's_sign": {"agree": 2, "disagree": 0}, "on_each_pair's_order": {"agree": 0, "disagree": 1}}, "all methods": {"on_each_member's_sign": {"agree": 2, "disagree": 0}, "on_each_pair's_order": {"agree": 0, "disagree": 1}}, "HSE06-D3(BJ) against r²SCAN+rVV10": {"on_each_member's_sign": {"agree": 2, "disagree": 0}, "on_each_pair's_order": {"agree": 1, "disagree": 0}, "mean_difference": -0.015, "mean_absolute_difference_as_percent_of_the_mean_size": 1.1, "mean_absolute_difference_in_changes_between_members_as_percent_of_their_mean_size": 7.7}, "rev-vdW-DF2 against r²SCAN+rVV10": {"on_each_member's_sign": {"agree": 2, "disagree": 0}, "on_each_pair's_order": {"agree": 1, "disagree": 0}, "mean_difference": -0.12, "mean_absolute_difference_as_percent_of_the_mean_size": 9.1, "mean_absolute_difference_in_changes_between_members_as_percent_of_their_mean_size": 15.4}, "ωB97M-V against r²SCAN+rVV10": {"on_each_member's_sign": {"agree": 2, "disagree": 0}, "on_each_pair's_order": {"agree": 0, "disagree": 1}, "mean_difference": -0.145, "mean_absolute_difference_as_percent_of_the_mean_size": 11.0, "mean_absolute_difference_in_changes_between_members_as_percent_of_their_mean_size": 130.8}, "RPBE against r²SCAN+rVV10": {"on_each_member's_sign": {"agree": 2, "disagree": 0}, "on_each_pair's_order": {"agree": 0, "disagree": 1}, "mean_difference": -0.195, "mean_absolute_difference_as_percent_of_the_mean_size": 14.8, "mean_absolute_difference_in_changes_between_members_as_percent_of_their_mean_size": 161.5}}}, {"quantity": "the largest rise on the whole way from the reactants to the products, any desorption included, in eV", "methods_and_checks": ["Plane-wave PAW DFT on slabs in the DFT code, with no zero-point terms. A learned potential proposed the structures, r²SCAN+rVV10 converged them, and any other method is a single point on those. This sort of step hasn't been checked against measurements. Where 17 saddles from the same search were set against experiments, mostly for small molecules on silicon and metals, r²SCAN+rVV10's energy from the gas was off by 0.38 eV on average (70% of their mean size), and too low in 16. RPBE has no dispersion term, so can put a state that dispersion binds, as it does a large adsorbed molecule, far too high. The methods' agreement is therefore also counted without it."], "members": [{"member": "Cl", "note": "Its own record lists a doubt. In r²SCAN+rVV10 its surface after the step lies 0.46 eV above the lowest product found, so a better way to the gas may need up to that much less. Once what leaves is taken away, Cl61 moves by 1.9 Å and bonds to Zn40. No path with both motions was calculated, and one may rise higher.", "r²SCAN+rVV10": 1.41, "HSE06-D3(BJ)": 1.45, "rev-vdW-DF2": 1.24, "RPBE": 1.16, "ωB97M-V": 1.19}, {"member": "Br", "note": "Its own record lists a doubt. Its saddle is very loose, or another motion's. It counts from an adsorbed form off the path, and 0.88 eV of it in r²SCAN+rVV10 is only the rise from there to the path's start.", "r²SCAN+rVV10": 1.38, "HSE06-D3(BJ)": 1.37, "rev-vdW-DF2": 1.27, "RPBE": 1.08, "ωB97M-V": 1.15}], "agreement": {"margin": 0.03, "all methods but RPBE": {"on_each_member's_sign": {"agree": 2, "disagree": 0}, "on_each_pair's_order": {"agree": 0, "disagree": 0, "too_close_to_tell": 1}}, "all methods": {"on_each_member's_sign": {"agree": 2, "disagree": 0}, "on_each_pair's_order": {"agree": 0, "disagree": 0, "too_close_to_tell": 1}}, "HSE06-D3(BJ) against r²SCAN+rVV10": {"on_each_member's_sign": {"agree": 2, "disagree": 0}, "on_each_pair's_order": {"agree": 0, "disagree": 0, "too_close_to_tell": 1}, "mean_difference": 0.015, "mean_absolute_difference_as_percent_of_the_mean_size": 1.8, "mean_absolute_difference_in_changes_between_members_as_percent_of_their_mean_size": 166.7}, "rev-vdW-DF2 against r²SCAN+rVV10": {"on_each_member's_sign": {"agree": 2, "disagree": 0}, "on_each_pair's_order": {"agree": 0, "disagree": 0, "too_close_to_tell": 1}, "mean_difference": -0.14, "mean_absolute_difference_as_percent_of_the_mean_size": 10.0, "mean_absolute_difference_in_changes_between_members_as_percent_of_their_mean_size": 200.0}, "ωB97M-V against r²SCAN+rVV10": {"on_each_member's_sign": {"agree": 2, "disagree": 0}, "on_each_pair's_order": {"agree": 0, "disagree": 0, "too_close_to_tell": 1}, "mean_difference": -0.225, "mean_absolute_difference_as_percent_of_the_mean_size": 16.1, "mean_absolute_difference_in_changes_between_members_as_percent_of_their_mean_size": 33.3}, "RPBE against r²SCAN+rVV10": {"on_each_member's_sign": {"agree": 2, "disagree": 0}, "on_each_pair's_order": {"agree": 0, "disagree": 0, "too_close_to_tell": 1}, "mean_difference": -0.275, "mean_absolute_difference_as_percent_of_the_mean_size": 19.7, "mean_absolute_difference_in_changes_between_members_as_percent_of_their_mean_size": 166.7}}}, {"quantity": "the saddle's energy from the gas, in eV", "methods_and_checks": ["Plane-wave PAW DFT on slabs in the DFT code, with no zero-point terms. A learned potential proposed the structures, r²SCAN+rVV10 converged them, and any other method is a single point on those. This sort of step hasn't been checked against measurements. Where 17 saddles from the same search were set against experiments, mostly for small molecules on silicon and metals, r²SCAN+rVV10's energy from the gas was off by 0.38 eV on average (70% of their mean size), and too low in 16. RPBE has no dispersion term, so can put a state that dispersion binds, as it does a large adsorbed molecule, far too high. The methods' agreement is therefore also counted without it."], "members": [{"member": "Cl", "note": "Its own record lists a doubt.", "r²SCAN+rVV10": 0.17, "HSE06-D3(BJ)": 0.19, "rev-vdW-DF2": 0.17, "RPBE": 0.71, "ωB97M-V": 0.32}, {"member": "Br", "note": "Its own record lists a doubt. Its saddle is very loose, or another motion's.", "r²SCAN+rVV10": 0.27, "HSE06-D3(BJ)": 0.26, "rev-vdW-DF2": 0.29, "RPBE": 0.63, "ωB97M-V": 0.28}], "agreement": {"margin": 0.03, "all methods but RPBE": {"on_each_member's_sign": {"agree": 2, "disagree": 0}, "on_each_pair's_order": {"agree": 0, "disagree": 1}}, "all methods": {"on_each_member's_sign": {"agree": 2, "disagree": 0}, "on_each_pair's_order": {"agree": 0, "disagree": 1}}, "HSE06-D3(BJ) against r²SCAN+rVV10": {"on_each_member's_sign": {"agree": 2, "disagree": 0}, "on_each_pair's_order": {"agree": 1, "disagree": 0}, "mean_difference": 0.005, "mean_absolute_difference_as_percent_of_the_mean_size": 6.8, "mean_absolute_difference_in_changes_between_members_as_percent_of_their_mean_size": 30.0}, "rev-vdW-DF2 against r²SCAN+rVV10": {"on_each_member's_sign": {"agree": 2, "disagree": 0}, "on_each_pair's_order": {"agree": 1, "disagree": 0}, "mean_difference": 0.01, "mean_absolute_difference_as_percent_of_the_mean_size": 4.5, "mean_absolute_difference_in_changes_between_members_as_percent_of_their_mean_size": 20.0}, "ωB97M-V against r²SCAN+rVV10": {"on_each_member's_sign": {"agree": 2, "disagree": 0}, "on_each_pair's_order": {"agree": 0, "disagree": 1}, "mean_difference": 0.08, "mean_absolute_difference_as_percent_of_the_mean_size": 36.4, "mean_absolute_difference_in_changes_between_members_as_percent_of_their_mean_size": 140.0}, "RPBE against r²SCAN+rVV10": {"on_each_member's_sign": {"agree": 2, "disagree": 0}, "on_each_pair's_order": {"agree": 0, "disagree": 1}, "mean_difference": 0.45, "mean_absolute_difference_as_percent_of_the_mean_size": 204.5, "mean_absolute_difference_in_changes_between_members_as_percent_of_their_mean_size": 180.0}}}, {"quantity": "the adsorption energy, in eV", "methods_and_checks": ["Plane-wave PAW DFT on slabs in the DFT code, with no zero-point terms. A learned potential proposed the structures, r²SCAN+rVV10 converged them, and any other method is a single point on those. This sort of step hasn't been checked against measurements. Where 17 saddles from the same search were set against experiments, mostly for small molecules on silicon and metals, r²SCAN+rVV10's energy from the gas was off by 0.38 eV on average (70% of their mean size), and too low in 16. RPBE has no dispersion term, so can put a state that dispersion binds, as it does a large adsorbed molecule, far too high. The methods' agreement is therefore also counted without it."], "members": [{"member": "Cl", "note": "Its own record lists a doubt.", "r²SCAN+rVV10": -1.08, "HSE06-D3(BJ)": -1.04, "rev-vdW-DF2": -0.95, "RPBE": -0.45, "ωB97M-V": -0.87}, {"member": "Br", "note": "Its own record lists a doubt.", "r²SCAN+rVV10": -1.11, "HSE06-D3(BJ)": -1.12, "rev-vdW-DF2": -0.98, "RPBE": -0.45, "ωB97M-V": -0.87}], "agreement": {"margin": 0.03, "all methods but RPBE": {"on_each_member's_sign": {"agree": 2, "disagree": 0}, "on_each_pair's_order": {"agree": 0, "disagree": 0, "too_close_to_tell": 1}}, "all methods": {"on_each_member's_sign": {"agree": 2, "disagree": 0}, "on_each_pair's_order": {"agree": 0, "disagree": 0, "too_close_to_tell": 1}}, "HSE06-D3(BJ) against r²SCAN+rVV10": {"on_each_member's_sign": {"agree": 2, "disagree": 0}, "on_each_pair's_order": {"agree": 0, "disagree": 0, "too_close_to_tell": 1}, "mean_difference": 0.015, "mean_absolute_difference_as_percent_of_the_mean_size": 2.3, "mean_absolute_difference_in_changes_between_members_as_percent_of_their_mean_size": 166.7}, "rev-vdW-DF2 against r²SCAN+rVV10": {"on_each_member's_sign": {"agree": 2, "disagree": 0}, "on_each_pair's_order": {"agree": 0, "disagree": 0, "too_close_to_tell": 1}, "mean_difference": 0.13, "mean_absolute_difference_as_percent_of_the_mean_size": 11.9, "mean_absolute_difference_in_changes_between_members_as_percent_of_their_mean_size": 0.0}, "ωB97M-V against r²SCAN+rVV10": {"on_each_member's_sign": {"agree": 2, "disagree": 0}, "on_each_pair's_order": {"agree": 0, "disagree": 0, "too_close_to_tell": 1}, "mean_difference": 0.225, "mean_absolute_difference_as_percent_of_the_mean_size": 20.5, "mean_absolute_difference_in_changes_between_members_as_percent_of_their_mean_size": 100.0}, "RPBE against r²SCAN+rVV10": {"on_each_member's_sign": {"agree": 2, "disagree": 0}, "on_each_pair's_order": {"agree": 0, "disagree": 0, "too_close_to_tell": 1}, "mean_difference": 0.645, "mean_absolute_difference_as_percent_of_the_mean_size": 58.9, "mean_absolute_difference_in_changes_between_members_as_percent_of_their_mean_size": 100.0}}}, {"quantity": "the reaction energy, in eV", "methods_and_checks": ["Plane-wave PAW DFT on slabs in the DFT code, with no zero-point terms. A learned potential proposed the structures, r²SCAN+rVV10 converged them, and any other method is a single point on those. This sort of step hasn't been checked against measurements. Where 17 saddles from the same search were set against experiments, mostly for small molecules on silicon and metals, r²SCAN+rVV10's energy from the gas was off by 0.38 eV on average (70% of their mean size), and too low in 16. RPBE has no dispersion term, so can put a state that dispersion binds, as it does a large adsorbed molecule, far too high. The methods' agreement is therefore also counted without it."], "members": [{"member": "Cl", "note": "Its own record lists a doubt. It's to the lowest product found. The path's own is +0.33 eV in r²SCAN+rVV10. The lowest product also has Zn50–Cl61 formed, which its energy includes.", "r²SCAN+rVV10": -0.13, "HSE06-D3(BJ)": -0.07, "rev-vdW-DF2": -0.12, "RPBE": -0.13, "ωB97M-V": -0.24}, {"member": "Br", "note": "Its own record lists a doubt.", "r²SCAN+rVV10": -0.25, "HSE06-D3(BJ)": -0.24, "rev-vdW-DF2": -0.22, "RPBE": -0.25, "ωB97M-V": -0.3}], "agreement": {"margin": 0.03, "all methods but RPBE": {"on_each_member's_sign": {"agree": 2, "disagree": 0}, "on_each_pair's_order": {"agree": 1, "disagree": 0}}, "all methods": {"on_each_member's_sign": {"agree": 2, "disagree": 0}, "on_each_pair's_order": {"agree": 1, "disagree": 0}}, "HSE06-D3(BJ) against r²SCAN+rVV10": {"on_each_member's_sign": {"agree": 2, "disagree": 0}, "on_each_pair's_order": {"agree": 1, "disagree": 0}, "mean_difference": 0.035, "mean_absolute_difference_as_percent_of_the_mean_size": 18.4, "mean_absolute_difference_in_changes_between_members_as_percent_of_their_mean_size": 41.7}, "rev-vdW-DF2 against r²SCAN+rVV10": {"on_each_member's_sign": {"agree": 2, "disagree": 0}, "on_each_pair's_order": {"agree": 1, "disagree": 0}, "mean_difference": 0.02, "mean_absolute_difference_as_percent_of_the_mean_size": 10.5, "mean_absolute_difference_in_changes_between_members_as_percent_of_their_mean_size": 16.7}, "ωB97M-V against r²SCAN+rVV10": {"on_each_member's_sign": {"agree": 2, "disagree": 0}, "on_each_pair's_order": {"agree": 1, "disagree": 0}, "mean_difference": -0.08, "mean_absolute_difference_as_percent_of_the_mean_size": 42.1, "mean_absolute_difference_in_changes_between_members_as_percent_of_their_mean_size": 50.0}, "RPBE against r²SCAN+rVV10": {"on_each_member's_sign": {"agree": 2, "disagree": 0}, "on_each_pair's_order": {"agree": 1, "disagree": 0}, "mean_difference": 0.0, "mean_absolute_difference_as_percent_of_the_mean_size": 0.0, "mean_absolute_difference_in_changes_between_members_as_percent_of_their_mean_size": 0.0}}}]}